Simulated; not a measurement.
{"property": "how strain changes a point defect's energies", "host": "C54 TiSi2", "formula": "TiSi2", "defect": "Mg on a site of Ti", "symbol": "Mg_Ti", "method": "Plane-wave PAW DFT, in a supercell of 96 sites with 4×4×4 k-points, Methfessel–Paxton smearing of 0.2 eV and the defect's own symmetry, at 0 K and without vibrations, dispersion or spin–orbit coupling. It started on that site and was rattled and relaxed, and no other site was searched. PBEsol relaxed the atoms to 0.005 eV/Å without strain, and to 0.01 at each strain of the series. r²SCAN and RPBE each moved the atoms again, without strain. Each method has its own lattice and elastic constants, and its cutoff's middle is 390 eV in PBEsol, 450 eV in r²SCAN and 390 eV in RPBE. Each relaxed cell was searched for lower electronic states of that symmetry. A strained one starts from the unstrained structure and magnetic order, so another form may come lower under strain. Dipoles come from the stress less the perfect supercell's, averaged over the defect's own symmetry.", "known_error": "On about 4×4×4 k-points the main method (PBEsol, or RPBE in Fe, Co and Ni) missed 63 measured volumes of solutes and vacancies in elemental metals by just over 25% of their mean size on average, with every clear sign right, which narrowly fails a mark that was set beforehand. It was worst in iron and for both vacancies that were checked, whose contractions came out about twice the measured ones. No compound was checked. The series' departures from straight lines depend on the k-mesh, and are unsure.", "definitions": "Strain and stress are positive in tension. The conventional cell's a lies along x and its b in the plane of x and y, and tensors are listed as xx, yy, zz, yz, xz and xy. The elastic dipole is minus the formation energy's slope in the strain, with the atoms' chemical potentials fixed. The relaxation volume is that energy's slope in the pressure, where 1 Å³ is 6.24 meV/GPa. It's the crystal's change of volume at a fixed number of sites. An atom's listed neighbours are only its nearest, and may leave out bonds that are over about a tenth longer. Under biaxial strain the crystal is a film on the named plane with a free face, and under uniaxial stress a bar along the named direction with free sides, both by linear elasticity.", "notes": ["In this host the slopes under biaxial strain or uniaxial stress may depend on the k-mesh. In three of eight repeats on a finer k-mesh in non-cubic metals, a single defect's slope under biaxial strain or uniaxial stress moved by 12 to 17%, while its volume held."], "host_crystal": {"space_group": "Fddd", "a_b_c_Å": {"PBEsol": [4.761, 8.179, 8.499], "r²SCAN": [4.779, 8.228, 8.52], "RPBE": [4.836, 8.321, 8.611]}, "volume_per_atom_Å3": {"PBEsol": 13.79, "r²SCAN": 13.96, "RPBE": 14.44}, "bulk_modulus_GPa": {"PBEsol": 151, "r²SCAN": 147, "RPBE": 133}, "elastic_constants_in_PBEsol_GPa": {"C11": 336, "C12": 31, "C13": 87, "C22": 338, "C23": 27, "C33": 428, "C44": 76, "C55": 111, "C66": 124}}, "structure_in_PBEsol": {"point_group_within_0.04_Å": "222", "in_words": "One Mg has 4 Si at 2.62 Å and 6 Si at 2.82 to 2.86 Å, and lies on a site of Ti, which in the perfect crystal has 10 neighbours at a mean 2.66 Å.", "nearest_atoms_Å": ["Mg 0.00 0.00 0.00", "Si -1.21 0.75 -2.20", "Si 1.21 0.75 2.20", "Si -1.21 -0.75 2.20", "Si 1.21 -0.75 -2.20", "Si -2.45 -1.39 -0.02", "Si -2.45 1.39 0.02", "Si 2.45 -1.39 0.02", "Si 2.45 1.39 -0.02", "Si 0.00 -2.86 0.00", "Si 0.00 2.86 0.00"]}, "Bader_charges_and_volumes_in_PBEsol": "Mg +1.57 e and 5.3 Å³; the perfect host's Si -0.54 e and 15.6 Å³; the perfect host's Ti +1.08 e and 10.2 Å³", "elastic_dipole_eV": {"PBEsol": [2.6, 4.5, 9.1, 0.0, 0.0, 0.0], "r²SCAN": [2.4, 4.9, 9.1, 0.0, 0.0, 0.0], "RPBE": [2.6, 4.7, 8.6, 0.0, 0.0, 0.0]}, "relaxation_volume_Å3": {"PBEsol": 5.4, "r²SCAN": 5.6, "RPBE": 5.9}, "slopes_of_the_formation_energy": {"meV_per_%_of_biaxial_strain": {"(0 0 1)": {"PBEsol": -47, "r²SCAN": -50, "RPBE": -49}}, "meV_per_%_of_strain_under_uniaxial_stress": {"[1 0 0]": {"PBEsol": -4, "r²SCAN": -4, "RPBE": -5}}}, "agreement_of_the_methods": "Each of the defect's volumes and slopes has 3 methods. Of the 2 that aren't close to zero, they agree on every sign, and their range is a median 8% of the largest size.", "series_in_PBEsol": {"hydrostatic_pressure": {"volume_change_%": [-1.5, 0.0, 1.5], "pressure_GPa": [2.35, 0.0, -2.19], "defect": {"change_in_formation_energy_meV": [74, 0, -77], "mean_distance_from_Mg_to_its_10_nearest_Si_Å": [2.728, 2.746, 2.764]}}, "biaxial_strain_on_(0 0 1)": {"strain_%": [-2.0, -1.0, 0.0, 1.0, 2.0], "stress_GPa": [-7.89, -3.73, 0.0, 3.33, 6.28], "volume_change_per_unit_strain": 1.73, "defect": {"change_in_formation_energy_meV": [68, 40, 0, -53, -118], "mean_distance_from_Mg_to_its_10_nearest_Si_Å": [2.703, 2.725, 2.746, 2.769, 2.792]}}, "uniaxial_stress_along_[1 0 0]": {"strain_%": [-1.0, 0.0, 1.0], "stress_GPa": [-3.27, 0.0, 3.06], "volume_change_per_unit_strain": 0.73, "defect": {"change_in_formation_energy_meV": [1, 0, -7], "mean_distance_from_Mg_to_its_10_nearest_Si_Å": [2.736, 2.746, 2.756]}}}, "run_times": ["PBEsol relaxation, in the DFT code (96 atoms): 23 s on 32 vCPUs (AMD EPYC).", "PBEsol relaxation and search for lower states of the perfect supercell, in the DFT code (96 atoms): 91 s on 32 vCPUs (AMD EPYC).", "PBEsol relaxation and search for lower states, in the DFT code (96 atoms): 142 s on 32 vCPUs (AMD EPYC).", "PBEsol relaxations and searches for lower states under strain of the perfect supercell, in the DFT code, 3 runs (96 atoms): 197 to 378 s each on 32 vCPUs (AMD EPYC).", "PBEsol relaxations and searches for lower states under strain, in the DFT code, 3 runs (96 atoms): 252 to 476 s each on 32 vCPUs (AMD EPYC, Intel Xeon).", "r²SCAN relaxation and search for lower states of the perfect supercell, in the DFT code (96 atoms): 160 s on 32 vCPUs (AMD EPYC).", "r²SCAN relaxation and search for lower states, in the DFT code (96 atoms): 293 s on 32 vCPUs (Intel Xeon).", "RPBE relaxation and search for lower states of the perfect supercell, in the DFT code (96 atoms): 89 s on 32 vCPUs (AMD EPYC).", "RPBE relaxation and search for lower states, in the DFT code (96 atoms): 280 s on 32 vCPUs (Intel Xeon)."]}